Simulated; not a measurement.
{"formula": "PdZn3", "space_group": "I4/mmm", "property": "electric field gradients and quadrupole couplings", "method": {"name": "r²SCAN", "program": "our DFT code", "known_error": "In our tests on 74 crystals, 83 quadrupole couplings of various elements lay typically 10% from the measured ones, and within 25% four times in five, though small ones can be far off."}, "notes": ["The gradients are for atoms at rest. Vzz is the tensor's principal value of largest size. A coupling is the size of eQVzz/h, for the isotope's tabulated quadrupole moment Q (Stone, IAEA, INDC(NDS)-0833, 2021). A site's number counts its element's sites in the structure's order.", "The gradient at Pd is what is left of large parts that cancel. In our repeats of gradients over 0.3 × 10²¹ V/m² that passed our other checks, our DFT code's and VASP's sizes differed by over a quarter at 3 of 36 sites of Pd and 12 of 55 of Pt."], "caution": "Some of these results are doubtful; see the notes after them.", "values": {"sites": {"Pd": {"Vzz_1e21_V_per_m2": -0.99, "asymmetry": 0.0, "isotope": "105Pd", "quadrupole_coupling_size_MHz": 15.8, "highest_NQR_line_MHz": 4.74}, "Zn1": {"Vzz_1e21_V_per_m2": 2.16, "asymmetry": 0.29, "Vzz_axis": "at right angles to c", "isotope": "67Zn", "quadrupole_coupling_size_MHz": 6.37, "highest_NQR_line_MHz": 1.88}, "Zn2": {"Vzz_1e21_V_per_m2": -1.62, "asymmetry": 0.0, "Vzz_axis": "along c", "isotope": "67Zn", "quadrupole_coupling_size_MHz": 4.78, "highest_NQR_line_MHz": 1.44}, "Zn3": {"Vzz_1e21_V_per_m2": 2.75, "asymmetry": 0.0, "Vzz_axis": "along c", "isotope": "67Zn", "quadrupole_coupling_size_MHz": 8.12, "highest_NQR_line_MHz": 2.44}}}, "structure": {"cell": {"a": 3.8, "c": 15.356}, "sites": [["Pd", "4e", 0, 0, 0.1235], ["Zn", "4c", 0, 0.5, 0], ["Zn", "4d", 0, 0.5, 0.25], ["Zn", "4e", 0, 0, 0.3746]], "relaxed_in": "r²SCAN", "starting_structure": "a calculated one from the Alexandria database"}, "ground_state": {"method": "r²SCAN", "program": "our DFT code", "energy_above_hull_meV_per_atom": 19, "magnetic_order": "none"}, "notes_on_the_results": {"notes": ["At Zn2, a coarser mesh of k-points changes the gradient by 5%.", "At Pd, a coarser mesh of k-points may change the gradient by up to a quarter, or by 0.04 × 10²¹ V/m² where it is small.", "The remaining notes are on the crystal's structure and ground state.", "The crystal lies 19 meV per atom above another structure of this formula, one from the Materials Project in space group I4/mmm too but with its atoms arranged differently."]}, "run_times": {"this_property": ["Our DFT code, r²SCAN single point with electric field gradients (8 atoms, 3,888 k-points): 18 s on 16 vCPUs (AMD EPYC).", "Our DFT code, r²SCAN single point with electric field gradients (8 atoms, 1,728 k-points): 23 s on 4 vCPUs (AMD EPYC).", "Together these used 6.3 vCPU-minutes."]}}